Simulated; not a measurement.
{"title": "The residual resistivity of amorphous Ru45Si30O25", "composition, at.%": {"Ru": 45.0, "Si": 30.0, "O": 25.0}, "series": ["The residual resistivity of amorphous Ru–Si–O with Ru:Si about 3:2", "The residual resistivity of amorphous Ru–Si–O with about 25 at.% O"], "method": "The Kubo–Greenwood formula, summed by our own script on the levels and velocities of plane-wave PAW DFT in VASP 6.6.1, in r²SCAN, PBEsol and LDA, all on structures that PBEsol relaxed at 520 eV on 2×2×2 k-points. Each method has one self-consistent run on each cell, on 8 other inequivalent k-points, at 400 eV, with a Gaussian smearing of 0.1 eV and the PBE PAW datasets O, Si and Ru. The runs have no spin, and no moments were tried. A periodic cell conducts perfectly by itself, so each one's conductivity, as a mean over directions, was summed with an added scattering rate η of 0.1 to 0.5 eV (a Lorentzian's half width), and fitted to 1/(ρ + aη) + cη. The result is the cells' mean ρ, and the extrapolation is our own. The atoms are at rest, so it leaves out phonons, as well as grain boundaries, surfaces, spin–orbit coupling and localisation beyond the cell.", "structures found by": "Three glasses of 140 atoms in a cube were quenched on the learned potential PET-MAD-XS, which has no spin, with every mass set to 40 u. Each random packing was held at 4200 K for 4 ps, cooled to 1260 K at a fixed volume, in 20 ps, and then further at zero pressure. The learned potential PET-MAD relaxed its atoms, and PBEsol then relaxed those and its volume. That is a far faster quench than any real one, and a deposited film may be less dense, differently ordered, partly crystalline or of several phases.", "our tests": "We haven't tested the size of the glass's cell, or the speed of its quench.", "lab check": "This method missed its lab check on glasses. r²SCAN (or PBEsol, for one with moments) was off by a factor of 1.5 on average, where our limit for passing is 1.35, against the measured resistivities of 14 amorphous alloys of transition metals with Si, Al or N. It was too low for 12 of them, and sevenfold too low for the richest in Si. It also put two of Ti with Si in the wrong order, among three pairs that differ only in composition. All were of two elements, only one had N, and none had Cu, Ru, Rh, Ir, B, C, O or two transition metals.", "doubts": ["Some of these results are doubtful; see the notes after them."], "results": {"r²SCAN": {"the residual resistivity, in µΩ·cm": 345, "the same from each cell alone, µΩ·cm": [308, 333, 395], "the same from η of 0.2 to 0.6 eV, µΩ·cm": 334, "states at the Fermi level, per eV and atom": 0.51}, "PBEsol": {"the residual resistivity, in µΩ·cm": 324, "the same from each cell alone, µΩ·cm": [291, 316, 365], "the same from η of 0.2 to 0.6 eV, µΩ·cm": 314, "states at the Fermi level, per eV and atom": 0.56}, "LDA": {"the residual resistivity, in µΩ·cm": 321, "the same from each cell alone, µΩ·cm": [289, 313, 361], "the same from η of 0.2 to 0.6 eV, µΩ·cm": 311, "states at the Fermi level, per eV and atom": 0.56}}, "the methods' range, as % of their mean": 7, "the relaxed cells, in PBEsol": {"density, g/cm³": 7.1, "shortest and typical distance from an atom of the first element to the nearest of the second, Å": {"O–O": [2.38, 2.56], "O–Si": [1.58, 1.63], "O–Ru": [1.89, 3.23], "Si–Si": [2.36, 2.93], "Si–Ru": [2.22, 2.36], "Ru–Ru": [2.35, 2.54]}}, "the first cell": {"vectors, Å": [[12.252, 0.0, 0.0], [0.0, 12.252, 0.0], [0.0, 0.0, 12.252]], "atoms, Å": [["O", 10.62, 8.64, 7.82], ["O", 11.5, 9.78, 11.13], ["O", 1.65, 2.1, 10.22], ["O", 0.5, 12.06, 11.19], ["O", 3.64, 6.62, 10.52], ["O", 4.52, 10.53, 7.7], ["O", 11.39, 7.17, 3.39], ["O", 10.95, 8.81, 5.31], ["O", 3.46, 8.32, 8.28], ["O", 3.93, 8.52, 12.12], ["O", 1.6, 6.61, 8.97], ["O", 1.13, 8.72, 3.97], ["O", 0.19, 11.64, 4.0], ["O", 3.14, 10.01, 5.01], ["O", 0.59, 6.53, 11.42], ["O", 2.21, 4.57, 10.42], ["O", 4.01, 10.53, 10.2], ["O", 1.42, 8.49, 0.74], ["O", 2.83, 7.38, 5.48], ["O", 11.19, 9.69, 2.79], ["O", 2.1, 11.2, 8.52], ["O", 0.31, 11.4, 1.42], ["O", 2.46, 10.71, 0.17], ["O", 0.41, 10.8, 6.43], ["O", 0.98, 5.71, 4.44], ["O", 3.62, 8.27, 3.05], ["O", 12.23, 6.85, 6.51], ["O", 0.89, 3.82, 0.03], ["O", 0.78, 6.23, 1.75], ["O", 1.88, 8.88, 10.44], ["O", 11.96, 4.91, 9.57], ["O", 11.8, 11.14, 8.9], ["O", 3.9, 6.08, 0.85], ["O", 11.1, 7.85, 0.54], ["O", 0.92, 8.92, 8.06], ["Si", 4.96, 8.92, 8.02], ["Si", 0.97, 5.69, 10.14], ["Si", 9.76, 5.11, 1.4], ["Si", 8.46, 11.7, 0.25], ["Si", 5.81, 1.87, 9.58], ["Si", 0.73, 10.52, 8.0], ["Si", 11.18, 1.86, 1.69], ["Si", 3.53, 5.93, 5.91], ["Si", 11.44, 11.33, 10.51], ["Si", 0.37, 5.29, 6.09], ["Si", 2.83, 0.71, 5.88], ["Si", 3.66, 11.51, 8.86], ["Si", 11.79, 8.67, 3.9], ["Si", 1.38, 12.02, 0.33], ["Si", 3.72, 5.14, 9.76], ["Si", 9.87, 1.58, 12.0], ["Si", 2.43, 9.16, 11.92], ["Si", 11.96, 12.06, 5.66], ["Si", 2.18, 3.07, 11.51], ["Si", 5.55, 10.0, 10.67], ["Si", 6.2, 5.93, 9.15], ["Si", 9.42, 2.13, 3.89], ["Si", 1.56, 2.34, 8.55], ["Si", 6.08, 2.86, 4.92], ["Si", 3.65, 11.41, 4.24], ["Si", 4.82, 9.35, 2.28], ["Si", 8.22, 10.94, 3.53], ["Si", 11.47, 11.34, 2.61], ["Si", 0.39, 7.27, 0.58], ["Si", 7.86, 8.08, 2.96], ["Si", 4.86, 0.36, 0.07], ["Si", 9.17, 11.8, 7.31], ["Si", 9.17, 8.73, 8.65], ["Si", 4.74, 5.34, 2.08], ["Si", 2.03, 8.19, 8.98], ["Si", 9.36, 3.57, 7.48], ["Si", 4.58, 6.97, 11.86], ["Si", 0.0, 5.73, 3.09], ["Si", 6.94, 4.14, 0.27], ["Si", 10.29, 8.78, 11.57], ["Si", 2.68, 8.57, 4.4], ["Si", 10.74, 7.6, 6.54], ["Ru", 7.23, 11.27, 5.95], ["Ru", 8.84, 9.11, 4.82], ["Ru", 3.73, 1.61, 7.8], ["Ru", 7.52, 6.77, 5.21], ["Ru", 8.13, 9.7, 11.15], ["Ru", 4.66, 4.56, 7.73], ["Ru", 6.65, 8.22, 0.91], ["Ru", 3.58, 2.92, 5.28], ["Ru", 7.77, 10.71, 8.75], ["Ru", 8.91, 7.14, 0.68], ["Ru", 8.15, 6.53, 7.82], ["Ru", 10.04, 5.25, 9.02], ["Ru", 5.6, 7.3, 3.35], ["Ru", 9.67, 12.23, 5.05], ["Ru", 2.23, 1.32, 3.61], ["Ru", 7.28, 5.67, 2.15], ["Ru", 6.22, 3.32, 2.53], ["Ru", 6.69, 8.29, 9.46], ["Ru", 6.65, 12.17, 10.71], ["Ru", 9.47, 6.4, 3.5], ["Ru", 5.66, 6.88, 6.86], ["Ru", 6.87, 6.3, 11.54], ["Ru", 6.84, 1.1, 1.18], ["Ru", 11.95, 3.67, 7.95], ["Ru", 7.73, 4.0, 9.14], ["Ru", 1.09, 3.55, 4.34], ["Ru", 5.86, 11.25, 3.4], ["Ru", 5.34, 5.11, 4.66], ["Ru", 5.88, 12.19, 7.91], ["Ru", 7.23, 1.11, 3.74], ["Ru", 11.76, 1.52, 3.91], ["Ru", 9.09, 4.67, 11.34], ["Ru", 7.36, 8.84, 6.94], ["Ru", 9.94, 2.72, 9.78], ["Ru", 10.87, 3.93, 3.08], ["Ru", 8.72, 3.0, 1.53], ["Ru", 3.5, 3.49, 2.86], ["Ru", 8.3, 1.98, 6.06], ["Ru", 5.42, 3.91, 10.64], ["Ru", 9.66, 5.53, 6.01], ["Ru", 4.81, 2.79, 0.45], ["Ru", 10.94, 3.32, 5.6], ["Ru", 8.26, 4.23, 4.07], ["Ru", 8.04, 1.34, 8.58], ["Ru", 6.28, 10.67, 0.72], ["Ru", 9.49, 0.35, 2.23], ["Ru", 10.56, 1.48, 7.44], ["Ru", 2.28, 4.12, 6.93], ["Ru", 8.89, 9.75, 1.58], ["Ru", 7.24, 4.54, 6.46], ["Ru", 0.78, 1.9, 6.29], ["Ru", 8.99, 7.13, 10.37], ["Ru", 2.82, 1.55, 1.04], ["Ru", 6.27, 9.16, 4.78], ["Ru", 9.28, 0.04, 10.38], ["Ru", 6.06, 2.48, 7.34], ["Ru", 3.76, 11.46, 1.82], ["Ru", 0.97, 2.96, 1.92], ["Ru", 11.15, 3.51, 0.12], ["Ru", 4.74, 1.29, 2.94], ["Ru", 5.29, 0.65, 5.56], ["Ru", 7.75, 2.3, 11.13], ["Ru", 3.74, 1.38, 10.51]]}, "notes_on_the_results": {"doubts": ["Above about 300 µΩ·cm, localisation and the functionals' too small gaps matter, so the true value may be far higher.", "Its elements have begun to part, on the scale of the whole cell, so the value may depend on the cell's size."]}, "run_times": ["melting and quenching, on the learned potential PET-MAD-XS, 3 runs (140 atoms): 657 to 834 s each on 4 vCPUs (Intel Xeon).", "relaxations with the learned potential PET-MAD, and not DFT, 3 runs (140 atoms): 30 to 44 s each on 4 vCPUs (AMD EPYC).", "PBEsol relaxation, in VASP, 11 runs (140 atoms): 599 to 2,969 s each on 32 vCPUs (AMD EPYC, Intel Xeon).", "r²SCAN single point with optical matrix elements, in VASP, 3 runs (140 atoms): 671 to 1,069 s each on 32 vCPUs (AMD EPYC).", "PBEsol single point with optical matrix elements, in VASP, 3 runs (140 atoms): 524 to 830 s each on 32 vCPUs (AMD EPYC, Intel Xeon).", "LDA single point with optical matrix elements, in VASP, 3 runs (140 atoms): 485 to 1,160 s each on 32 vCPUs (AMD EPYC, Intel Xeon)."]}